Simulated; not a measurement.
{"formula": "Sc2Fe", "space_group": "I4/mmm", "property": "surface energy and work function", "of": {"face": "(1 0 3)", "termination": "Sc, with Fe at 0.26 Å beneath it as cut"}, "method": {"name": "r²SCAN on a slab", "program": "dft"}, "notes": ["The cut breaks 21.6 Sc–Sc (2.95 to 3.51 Å) and 17.3 Sc–Fe (2.66 Å) bonds per nm², for the two new faces together.", "The slab is bare and stoichiometric. A learned potential (PET-OMat) chose its cut and starting positions, from which r²SCAN relaxed it.", "The remaining notes are on the crystal's structure and ground state.", "r²SCAN puts the magnetic metals Cr, Fe and Co too low in energy beside many of their compounds, so one that has been made can seem unstable, most of all where that element is among its competing phases."], "caution": "Some of these results are doubtful; see the notes after them.", "structure": {"cell": {"a": 3.136, "c": 11.348}, "sites": [["Sc", "4e", 0, 0, 0.3698], ["Fe", "2a", 0, 0, 0]], "relaxed_in": "r²SCAN", "starting_structure": "a calculated one, made by putting other elements into a structure from the Materials Project or the Crystallography Open Database and relaxing it with the learned potential PET-OMat", "slab": {"atoms": 60, "thickness_A": 12.1, "surface_cell": {"a": 8.74, "b": 10.76, "gamma": 100.7}}}, "values": {"surface_energy_J_per_m2": null, "work_function_eV": null}, "ground_state": {"method": "r²SCAN", "program": "dft", "energy_above_hull_meV_per_atom": 110, "magnetic_order": "antiferromagnetic", "kind_of_order_is_decided_in_this_method": false}, "notes_on_the_results": {"notes": ["Those differ slightly, which adds to the error of any difference between the runs, and can by itself fail a check.", "The slab, or the cell that it's set against, may not have kept the crystal's state of spins and orbitals. So its figures are unreliable, and none is given as a value.", "The remaining notes are on the crystal's structure and ground state.", "The magnetic order is undecided, since the lowest states are too close to rank with confidence. DFT often gives a metal weak moments that the real one lacks, so this one's may not be real."], "on_the_method": {"known_error": "None applies, since it gives no value."}}, "run_times": {"this_property": ["The learned potential PET-OMat, first guess at the structure, which DFT may not use (12 atoms): 9 s on 4 vCPUs (AMD EPYC).", "The learned potential PET-OMat, screening and relaxations of candidate slabs, 3 runs (at most 96 atoms): from 53 s (1 face) to 2.6 min (12 faces) on 16 vCPUs, summing to 4.6 min.", "r²SCAN relaxation in a fixed cell, 3 runs (spin-polarised, cell with vacuum): from 67 s (24 atoms, 45 k-points, 5 steps) to 18 min (60 atoms, 20 k-points, 9 steps) on 16 vCPUs, summing to 24 min.", "r²SCAN single point, 7 runs (spin-polarised): from 60 s (12 atoms, 990 k-points) to 21 min (48 atoms, 45 k-points, cell with vacuum) on 16 vCPUs, summing to 46 min.", "r²SCAN relaxation in a fixed cell, with its SCF unconverged (48 atoms, 18 k-points, spin-polarised, cell with vacuum): 25 min on 16 vCPUs (Intel Xeon).", "r²SCAN relaxation in a fixed cell (48 atoms, 18 k-points, spin-polarised, cell with vacuum, 6 steps): 3.4 h on 32 vCPUs (Intel Xeon).", "Together these used 134 vCPU-hours.", "These runs were for 4 cuts of its faces together."]}}